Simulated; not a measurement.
{"formula": "Sn2Cl3F", "space_group": "C2/m", "property": "spin–orbit splittings at the band edges", "method": {"name": "r²SCAN with spin–orbit coupling", "program": "dft", "known_error": "In our tests on 11 semiconductors with no atom heavier than tellurium, r²SCAN's split-off energies were typically 5% under the measured ones (in Carrier and Wei, arXiv:cond-mat/0403409), while its gaps are usually too narrow, and its spin splittings have had only one test against measurement (Sakano et al., arXiv:1205.3005)."}, "notes": ["The bands, and so the gap, were made self-consistent with spin–orbit coupling, with no atom moved.", "The crystal has an inversion, which with time reversal keeps every level twofold, so no band's spins are split.", "Coordinates of k are in the reciprocal axes of the conventional cell.", "The remaining notes are on the crystal's structure and ground state.", "The gap of a halide in r²SCAN+rVV10 is typically 25 to 35% too narrow, by our tests."], "structure": {"cell": {"a": 15.792, "b": 4.092, "c": 10.744, "beta": 115.07}, "sites": [["Sn", "4i", 0.1118, 0, 0.4614], ["Sn", "4i", 0.3752, 0, 0.1739], ["Cl", "4i", 0.1419, 0, 0.9999], ["Cl", "4i", 0.2706, 0, 0.3778], ["Cl", "4i", 0.4483, 0, 0.7648], ["F", "4i", 0.0642, 0, 0.6373]], "relaxed_in": "r²SCAN+rVV10", "starting_structure": "a calculated one from the Alexandria database"}, "values": {"r²SCAN_gap_without_the_coupling_eV": 2.68, "r²SCAN_gap_with_the_coupling_eV": 2.65, "valence_top_at": "near k = (0.06, 0.22, 0.01)", "conduction_bottom_at": "zone-boundary point k = (1, 0, −0.5)", "valence_spin_splitting_meV": 0, "valence_spin_splitting_coefficient_α_eV_Å": 0, "conduction_spin_splitting_meV": 0, "conduction_spin_splitting_coefficient_α_eV_Å": 0}, "ground_state": {"method": "r²SCAN+rVV10", "program": "dft", "energy_above_hull_meV_per_atom": 108, "magnetic_order": "none"}, "notes_on_the_results": {"notes": ["Without the coupling, neither edge is a threefold level that lies clear of the other bands, so no split-off energy is given."]}, "run_times": {"this_property": ["r²SCAN single point, 2 runs (12 atoms): 11 s (36 k-points) and 22 s (120 k-points) on 4 vCPUs (Intel Xeon).", "r²SCAN single point with band energies (12 atoms, 36 k-points, bands at 85 k-points): 10 s on 16 vCPUs (Intel Xeon).", "r²SCAN single point with band energies, 2 runs (12 atoms, 36 k-points): 8 s (bands at 11 k-points) and 11 s (bands at 25 k-points) on 4 vCPUs (Intel Xeon).", "r²SCAN+SOC single point with band energies (12 atoms, 36 k-points, with a search for the band edges over many further k-points): 13 s on 16 vCPUs (Intel Xeon).", "Together these used 9.6 vCPU-minutes."]}}